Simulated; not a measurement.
{"formula": "Sr2InBiN", "space_group": "P4/mmm", "property": "electric field gradients and quadrupole couplings", "method": {"name": "r²SCAN+rVV10", "program": "dft", "known_error": "In our tests on 74 crystals, 83 quadrupole couplings of various elements lay typically 10% from the measured ones, and within 25% four times in five, though small ones can be far off."}, "notes": ["The gradients are for atoms at rest. Vzz is the tensor's principal value of largest size. A coupling is the size of eQVzz/h, for the isotope's tabulated quadrupole moment Q (Stone, IAEA, INDC(NDS)-0833, 2021, and for Bi arXiv:2503.19488). The gradients are calculated with harder PAW data than usual, which can change the gradients at elements other than Bi by about a tenth.", "Spin–orbit coupling is left out, which can move the gradients at and beside In and Bi. In our tests it moved some heavy elements' by next to nothing, and Bi's in Bi₂Se₃ by over half."], "caution": "Some of these results are doubtful; see the notes after them.", "structure": {"cell": {"a": 5.272, "c": 4.648}, "sites": [["Sr", "2e", 0, 0.5, 0.5], ["In", "1a", 0, 0, 0], ["Bi", "1c", 0.5, 0.5, 0], ["N", "1b", 0, 0, 0.5]], "relaxed_in": "r²SCAN+rVV10", "starting_structure": "a calculated one from the Alexandria database"}, "values": {"sites": {"Sr": {"Vzz_1e21_V_per_m2": -13.9, "asymmetry": 0.02, "isotope": "87Sr", "quadrupole_coupling_size_MHz": 103, "highest_NQR_line_MHz": 17.1}, "In": {"Vzz_1e21_V_per_m2": -18.6, "asymmetry": 0.0, "isotope": "115In", "quadrupole_coupling_size_MHz": 346, "highest_NQR_line_MHz": 57.7}, "Bi": {"Vzz_1e21_V_per_m2": -49.9, "asymmetry": 0.0, "Vzz_axis": "along c", "isotope": "209Bi", "quadrupole_coupling_size_MHz": 510, "highest_NQR_line_MHz": 84.9}, "N": {"Vzz_1e21_V_per_m2": 9.45, "asymmetry": 0.0, "isotope": "14N", "quadrupole_coupling_size_MHz": 4.67, "highest_NQR_line_MHz": 3.5}}}, "ground_state": {"method": "r²SCAN+rVV10", "program": "dft", "energy_above_hull_meV_per_atom": 91, "magnetic_order": "none"}, "notes_on_the_results": {"notes": ["By Löwdin's projections, Bi's p orbital along the axis of Vzz holds 1.37 electrons, and the two across it 1.17 each on average. These counts move charge from anions to cations, so they compare only between sites with like neighbours, and to about 0.03 electron. In our tests an imbalance of under 0.2 electron followed the gradient poorly.", "At Sr, In and N, a coarser mesh of k-points may change the gradient by up to a quarter, or by 0.04 × 10²¹ V/m² where it is small."]}, "run_times": {"this_property": ["r²SCAN+rVV10 single point with electric field gradients (5 atoms, 2,904 k-points, 800 eV cutoff): 20 s on 16 vCPUs (AMD EPYC).", "r²SCAN+rVV10 single point with electric field gradients (5 atoms, 1,458 k-points, 800 eV cutoff): 57 s on 4 vCPUs (Intel Xeon).", "r²SCAN+rVV10 single point (5 atoms, 686 k-points): 27 s on 4 vCPUs (Intel Xeon).", "Together these used 11 vCPU-minutes."]}}